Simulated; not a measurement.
{"material": "amorphous Mg₀.₆Si₀.₄O₁.₀₂N₀.₂₅ on SiGe", "family": "amorphous insulators on silicon, germanium and other cubic channels", "design": {"channel": "SiGe", "host": "Mg", "guest": "Si", "share": 0.4, "nitrogen": 0.2}, "what": "one cell of amorphous Mg₀.₆Si₀.₄O₁.₀₂N₀.₂₅", "formula": "Mg33N14O56Si22", "method": "Quenched from the melt with the learned potential PET-MAD, which also gave the vibrations, and relaxed with its cell in r²SCAN (our DFT code). The gap with vibrations is from one snapshot, so its difference from the gap at rest is noisy. A gap is at Γ. It passes over one filled level for every 20 anions, and up to as many empty ones that are spread over fewer than ten atoms. The optical permittivity is from r²SCAN in VASP.", "check_against_measurements": {"summary": "This method failed its check, against internal photoemission from one group on 12 channels and photoemission from seven groups on silicon. Between channels, a change in the insulator's conduction edge over the channel's valence edge was 0.68 eV off (root mean square), where 0.5 was allowed and predicting no change gives 0.70. A change of insulator was 0.69 eV off for electrons, against 0.64, and 0.87 for holes, against 0.92. Without silica, both were about twice as far off as predicting no change. Against internal photoemission, the conduction edges of insulators other than silica lay 0.5 eV too low on silicon, on average, and 0.5 eV too high on germanium. Barriers for holes were 0.7 eV too high on average, and Al₂O₃'s and HfO₂'s on silicon 0.9 to 2.3 eV too high. Nine of the alloy channels weren't compared, SiGe among them. The channel's gap, which the barrier for electrons subtracts, is unchecked, as are the density, the permittivity and the bonds.", "properties": {}}, "caveats": ["By our own rule, a cell is partly crystallised if its cations' strongest Bragg peak is over half a perfect crystal's. Glassy ones have 0.15 to 0.4 of it, and some lie between.", "The hybrid's gaps of these glasses can miss those of real films by about 2 eV either way. Silica's is 9.9 eV against a measured 8.9 (Afanas'ev and Stesmans, 2000)."], "quench_ps": 13.8, "partly_crystallised": false, "density_g_cm3": 2.817, "optical_permittivity_zz": 2.823, "gap_ev": {"r2scan": 3.745, "hse06": 4.645, "dielectric_dependent_pbe0": 6.301, "dielectric_dependent_pbe0_with_vibrations": 6.149}, "cations": {"Mg": {"anions_around": 4.818, "median_bond_angstrom": 2.066}, "Si": {"anions_around": 4.045, "median_bond_angstrom": 1.669}}, "largest_force_left_ev_angstrom": 0.037, "structure_from_learned_potential": {"lattice_angstrom": [[11.409, 0.0, 0.0], [0.0, 11.409, 0.0], [0.0, 0.0, 11.409]], "sites_fractional": [["O", 0.8199, 0.9765, 0.5497], ["O", 0.1892, 0.5371, 0.1088], ["O", 0.6178, 0.5631, 0.4458], ["O", 0.2569, 0.2981, 0.3281], ["Mg", 0.4359, 0.9513, 0.4668], ["Si", 0.012, 0.2792, 0.1395], ["Mg", 0.8666, 0.0239, 0.1352], ["Mg", 0.9378, 0.8282, 0.9267], ["O", 0.3513, 0.3755, 0.0427], ["O", 0.8783, 0.755, 0.2366], ["Si", 0.3052, 0.5094, 0.0305], ["Si", 0.6993, 0.2941, 0.5892], ["Si", 0.7729, 0.2523, 0.0776], ["O", 0.0788, 0.6926, 0.6379], ["O", 0.9091, 0.816, 0.7428], ["O", 0.213, 0.1411, 0.6748], ["O", 0.1586, 0.4609, 0.4462], ["Mg", 0.3974, 0.6168, 0.8366], ["Mg", 0.2697, 0.6398, 0.2239], ["Mg", 0.3709, 0.9823, 0.1714], ["O", 0.2572, 0.5361, 0.8977], ["Si", 0.8546, 0.0905, 0.8679], ["Mg", 0.8855, 0.4781, 0.9625], ["Mg", 0.1332, 0.8234, 0.5283], ["N", 0.21, 0.9846, 0.063], ["Mg", 0.1199, 0.827, 0.1607], ["Mg", 0.1093, 0.6157, 0.9551], ["Mg", 0.5733, 0.1269, 0.2833], ["O", 0.4915, 0.475, 0.8106], ["O", 0.0053, 0.4041, 0.6578], ["O", 0.2839, 0.9076, 0.5499], ["N", 0.7823, 0.7726, 0.0092], ["O", 0.2494, 0.6741, 0.4781], ["Mg", 0.9488, 0.9904, 0.6707], ["O", 0.0442, 0.3545, 0.2711], ["Si", 0.3294, 0.1478, 0.7576], ["O", 0.9789, 0.6157, 0.8457], ["O", 0.7643, 0.2024, 0.4988], ["Mg", 0.5041, 0.3189, 0.1166], ["Si", 0.4068, 0.7596, 0.0657], ["O", 0.3469, 0.1186, 0.4519], ["N", 0.4065, 0.6114, 0.0675], ["O", 0.3529, 0.5296, 0.3232], ["Mg", 0.5572, 0.6412, 0.1979], ["Mg", 0.6054, 0.1126, 0.0146], ["Mg", 0.9357, 0.9632, 0.4115], ["Mg", 0.0661, 0.2379, 0.6545], ["O", 0.3148, 0.7993, 0.1751], ["Si", 0.7082, 0.4538, 0.1866], ["O", 0.3959, 0.1765, 0.1828], ["O", 0.9361, 0.5811, 0.3977], ["O", 0.2768, 0.2016, 0.8808], ["O", 0.4785, 0.2555, 0.359], ["O", 0.0852, 0.2377, 0.4792], ["Si", 0.369, 0.6746, 0.5722], ["O", 0.4858, 0.9817, 0.3001], ["N", 0.3567, 0.8296, 0.9358], ["Si", 0.132, 0.3274, 0.384], ["Mg", 0.4724, 0.4157, 0.6573], ["O", 0.5763, 0.3436, 0.5392], ["Mg", 0.781, 0.5146, 0.4386], ["Mg", 0.4102, 0.3386, 0.8764], ["Si", 0.2055, 0.8803, 0.9537], ["O", 0.3549, 0.7206, 0.704], ["O", 0.9705, 0.1347, 0.7819], ["O", 0.6973, 0.9729, 0.0936], ["O", 0.4568, 0.0286, 0.022], ["Mg", 0.0399, 0.5481, 0.5442], ["O", 0.6166, 0.7522, 0.3308], ["O", 0.9977, 0.8051, 0.4227], ["O", 0.6524, 0.212, 0.1569], ["N", 0.4202, 0.0244, 0.7793], ["N", 0.7457, 0.0424, 0.3362], ["O", 0.7888, 0.4077, 0.5834], ["Si", 0.3453, 0.1848, 0.3211], ["O", 0.0527, 0.9883, 0.54], ["N", 0.1021, 0.7838, 0.9915], ["O", 0.8823, 0.5916, 0.6467], ["Mg", 0.1079, 0.0927, 0.9118], ["Mg", 0.6744, 0.3334, 0.8724], ["O", 0.4709, 0.7485, 0.5032], ["O", 0.1762, 0.9458, 0.8286], ["Mg", 0.6042, 0.0805, 0.7264], ["O", 0.7275, 0.5984, 0.1766], ["O", 0.5662, 0.455, 0.2132], ["N", 0.5469, 0.7958, 0.1009], ["O", 0.7689, 0.4005, 0.3061], ["Si", 0.8283, 0.6862, 0.1183], ["Mg", 0.0401, 0.5113, 0.1813], ["Mg", 0.6303, 0.9012, 0.2549], ["O", 0.5375, 0.2598, 0.9528], ["Si", 0.9666, 0.685, 0.7234], ["Mg", 0.2002, 0.0647, 0.5176], ["Mg", 0.3048, 0.8908, 0.7177], ["Mg", 0.8011, 0.2246, 0.3221], ["O", 0.9311, 0.0053, 0.9595], ["O", 0.7745, 0.0129, 0.7754], ["N", 0.1161, 0.1864, 0.0982], ["Si", 0.9733, 0.7029, 0.333], ["Mg", 0.2893, 0.2077, 0.0505], ["O", 0.6764, 0.2439, 0.7172], ["N", 0.7701, 0.1829, 0.9457], ["Mg", 0.7517, 0.8637, 0.6663], ["N", 0.7487, 0.3977, 0.0563], ["N", 0.5845, 0.0473, 0.5484], ["Si", 0.1379, 0.0582, 0.1698], ["Si", 0.4515, 0.9493, 0.9057], ["O", 0.8171, 0.426, 0.8139], ["Mg", 0.4763, 0.1965, 0.5297], ["Si", 0.8764, 0.4531, 0.6914], ["O", 0.4152, 0.2501, 0.699], ["O", 0.9333, 0.6, 0.0791], ["Si", 0.7171, 0.0539, 0.4828], ["Si", 0.286, 0.5333, 0.4463], ["O", 0.0245, 0.9788, 0.219], ["O", 0.0036, 0.3892, 0.0524], ["Mg", 0.5127, 0.4322, 0.3852], ["Si", 0.6566, 0.8531, 0.0195], ["Si", 0.6064, 0.7049, 0.4633], ["O", 0.5913, 0.8992, 0.8925], ["N", 0.8846, 0.2071, 0.1662], ["O", 0.0946, 0.6768, 0.2593], ["O", 0.2306, 0.0709, 0.2811], ["O", 0.6929, 0.7509, 0.5618], ["N", 0.3806, 0.5229, 0.5577]]}, "structure_after_r2scan": {"lattice_angstrom": [[11.334, 0.022, 0.007], [0.022, 11.504, 0.199], [0.007, 0.199, 11.361]], "sites_fractional": [["O", 0.818, 0.9697, 0.5501], ["O", 0.1926, 0.5392, 0.1074], ["O", 0.6134, 0.5606, 0.4449], ["O", 0.2562, 0.296, 0.3278], ["Mg", 0.4357, 0.9506, 0.4702], ["Si", 0.0141, 0.2812, 0.1372], ["Mg", 0.8655, 0.029, 0.1361], ["Mg", 0.9376, 0.8355, 0.9256], ["O", 0.3526, 0.3774, 0.0426], ["O", 0.8805, 0.7541, 0.2328], ["Si", 0.3093, 0.5114, 0.0295], ["Si", 0.7016, 0.291, 0.5869], ["Si", 0.7725, 0.255, 0.075], ["O", 0.0781, 0.6913, 0.6421], ["O", 0.906, 0.8102, 0.7457], ["O", 0.2112, 0.1442, 0.6735], ["O", 0.1593, 0.4587, 0.4457], ["Mg", 0.4103, 0.6067, 0.8314], ["Mg", 0.2693, 0.6376, 0.2245], ["Mg", 0.37, 0.9789, 0.1736], ["O", 0.2639, 0.5368, 0.8942], ["Si", 0.8555, 0.0963, 0.868], ["Mg", 0.8869, 0.4814, 0.9579], ["Mg", 0.1304, 0.8233, 0.5315], ["N", 0.2052, 0.9808, 0.0677], ["Mg", 0.1147, 0.8266, 0.1597], ["Mg", 0.1137, 0.6177, 0.951], ["Mg", 0.5738, 0.1252, 0.285], ["O", 0.507, 0.4664, 0.8087], ["O", 0.0063, 0.4069, 0.6585], ["O", 0.2826, 0.9049, 0.5548], ["N", 0.7825, 0.7752, 0.0066], ["O", 0.2447, 0.6724, 0.4789], ["Mg", 0.9441, 0.9946, 0.6714], ["O", 0.0446, 0.3552, 0.269], ["Si", 0.3271, 0.1515, 0.7568], ["O", 0.9791, 0.6062, 0.8472], ["O", 0.7677, 0.1986, 0.5012], ["Mg", 0.5051, 0.3178, 0.1164], ["Si", 0.4085, 0.7594, 0.0629], ["O", 0.3465, 0.1156, 0.4538], ["N", 0.4118, 0.6123, 0.0618], ["O", 0.356, 0.5289, 0.3295], ["Mg", 0.5595, 0.6432, 0.202], ["Mg", 0.605, 0.1141, 0.0153], ["Mg", 0.9358, 0.9606, 0.4098], ["Mg", 0.066, 0.2433, 0.6557], ["O", 0.3176, 0.7944, 0.174], ["Si", 0.7084, 0.4544, 0.1833], ["O", 0.3954, 0.1752, 0.1831], ["O", 0.9351, 0.5808, 0.4006], ["O", 0.2747, 0.2037, 0.88], ["O", 0.4778, 0.2533, 0.357], ["O", 0.0814, 0.2384, 0.4801], ["Si", 0.3648, 0.6746, 0.5745], ["O", 0.4862, 0.9799, 0.3019], ["N", 0.3557, 0.8372, 0.9361], ["Si", 0.1317, 0.3281, 0.3838], ["Mg", 0.481, 0.4144, 0.6536], ["O", 0.5786, 0.3404, 0.5324], ["Mg", 0.7787, 0.5122, 0.4334], ["Mg", 0.4071, 0.3388, 0.8735], ["Si", 0.2039, 0.8833, 0.9555], ["O", 0.3601, 0.7204, 0.7063], ["O", 0.971, 0.1419, 0.7809], ["O", 0.6987, 0.9724, 0.0945], ["O", 0.455, 0.0308, 0.0231], ["Mg", 0.043, 0.5504, 0.5463], ["O", 0.623, 0.7521, 0.3326], ["O", 0.9995, 0.8027, 0.4192], ["O", 0.6523, 0.2121, 0.1555], ["N", 0.4189, 0.0302, 0.7783], ["N", 0.745, 0.0446, 0.3371], ["O", 0.7903, 0.405, 0.581], ["Si", 0.344, 0.1826, 0.3211], ["O", 0.0504, 0.9843, 0.5408], ["N", 0.1016, 0.7836, 0.9894], ["O", 0.8793, 0.5918, 0.6477], ["Mg", 0.1062, 0.0955, 0.915], ["Mg", 0.6644, 0.341, 0.8677], ["O", 0.4659, 0.7448, 0.4976], ["O", 0.1747, 0.9535, 0.8304], ["Mg", 0.608, 0.0768, 0.7286], ["O", 0.7281, 0.5982, 0.1769], ["O", 0.5656, 0.4547, 0.2093], ["N", 0.5475, 0.7973, 0.1005], ["O", 0.7678, 0.3991, 0.3051], ["Si", 0.8293, 0.6865, 0.1163], ["Mg", 0.0412, 0.5111, 0.1778], ["Mg", 0.6316, 0.9019, 0.2562], ["O", 0.5333, 0.2591, 0.9536], ["Si", 0.9637, 0.6808, 0.7259], ["Mg", 0.1978, 0.0633, 0.5218], ["Mg", 0.3056, 0.8895, 0.7239], ["Mg", 0.8038, 0.2251, 0.3222], ["O", 0.9336, 0.0103, 0.9614], ["O", 0.7813, 0.0159, 0.776], ["N", 0.1174, 0.1867, 0.0982], ["Si", 0.9743, 0.7012, 0.3326], ["Mg", 0.2902, 0.2122, 0.0505], ["O", 0.6734, 0.2423, 0.7166], ["N", 0.7691, 0.1847, 0.9458], ["Mg", 0.7508, 0.8551, 0.6651], ["N", 0.7477, 0.4001, 0.0538], ["N", 0.584, 0.0464, 0.5508], ["Si", 0.1366, 0.0576, 0.1724], ["Si", 0.45, 0.9557, 0.907], ["O", 0.8145, 0.4245, 0.8126], ["Mg", 0.4752, 0.1946, 0.5307], ["Si", 0.8749, 0.4525, 0.6898], ["O", 0.4113, 0.2553, 0.6964], ["O", 0.9322, 0.5993, 0.0782], ["Si", 0.717, 0.0522, 0.4841], ["Si", 0.2859, 0.533, 0.4521], ["O", 0.0207, 0.9809, 0.2236], ["O", 0.0085, 0.3921, 0.0482], ["Mg", 0.5141, 0.4274, 0.3784], ["Si", 0.658, 0.8566, 0.0196], ["Si", 0.6033, 0.7011, 0.4647], ["O", 0.5921, 0.9091, 0.8925], ["N", 0.8857, 0.2103, 0.1645], ["O", 0.0953, 0.6734, 0.2588], ["O", 0.23, 0.0694, 0.2832], ["O", 0.6845, 0.7435, 0.5685], ["N", 0.3741, 0.5241, 0.5696]]}, "run_times": ["r²SCAN and HSE06 on the channel's crystal in our DFT code (8 atoms): 40 s on 16 vCPUs (AMD EPYC).", "melt, quench and vibrations of the glass with PET-MAD, 6 runs (125 atoms): 2,626 to 3,524 s each on 4 vCPUs (AMD EPYC).", "r²SCAN relaxation of the glass in our DFT code, 6 runs (125 atoms): 134 to 455 s each on 16 vCPUs (AMD EPYC, Intel Xeon).", "levels of the glass in our DFT code, once with HSE06 and twice with dielectric-dependent PBE0, 6 runs (125 atoms): 234 to 472 s each on 16 vCPUs (AMD EPYC, Intel Xeon).", "melt and quench of the insulator on the channel with PET-MAD, 10 runs (250 atoms): 728 to 2,242 s each on 16 vCPUs (AMD EPYC, Intel Xeon).", "r²SCAN relaxation of the stack in our DFT code, 10 runs (250 atoms): 148 to 385 s each on 16 vCPUs (AMD EPYC, Intel Xeon)."]}